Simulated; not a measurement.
{"formula": "Ba3SrMg2", "space_group": "P4/mmm", "property": "plasma frequency and Fermi velocity", "method": {"name": "r²SCAN", "program": "The DFT code and BoltzTraP2 26.3.1", "known_error": "In our tests on 28 metals, its plasma frequencies missed the measured ones by 13% in the median and were mostly too high, most of all in the magnets Fe and FeSn, at 1.7 and 2.6 times the measured."}, "notes": ["BoltzTraP2 interpolated the bands from 462 irreducible k-points. The sums over the Fermi surface are at 300 K, without spin–orbit coupling, averaged over magnetic domains. The plasma frequency is Drude's, unscreened. All electrons are taken to have one mean free path λ, which isn't calculated. Correlations that make electrons heavier are left out.", "These are the figures of the magnetic order that is given, and can change much with that order."], "values": {"plasma_frequency_eV": 2.2, "rms_fermi_velocity_1e5_m_per_s": 3.35, "resistivity_times_mean_free_path_1e-16_ohm_m2": 36.0, "lowest_plasma_frequency_eV": 1.59, "highest_plasma_frequency_eV": 2.46, "resistivity_times_mean_free_path_along_best_axis_1e-16_ohm_m2": 29.4, "resistivity_times_mean_free_path_along_worst_axis_1e-16_ohm_m2": 65.5}, "structure": {"cell": {"a": 4.378, "c": 15.251}, "sites": [["Ba", "1a", 0, 0, 0], ["Ba", "2g", 0, 0, 0.2861], ["Sr", "1d", 0.5, 0.5, 0.5], ["Mg", "2h", 0.5, 0.5, 0.1452]], "relaxed_in": "r²SCAN", "starting_structure": "a calculated one from the Alexandria database"}, "ground_state": {"method": "r²SCAN", "program": "dft", "energy_above_hull_meV_per_atom": null, "magnetic_order": "antiferromagnetic"}, "notes_on_the_results": {"notes": ["The plasma frequency is 2.46 eV in the ab plane and 1.59 along c, with a root mean square of 2.20. On their own k-mesh, these sums have 0.81 states per eV and atom at the Fermi level.", "The resistivity times λ is 29.4 × 10⁻¹⁶ Ω m² in the ab plane and 65.5 along c, with a harmonic mean of 36.0.", "The remaining notes are on the crystal's structure and ground state.", "The spin density's absolute value adds up to 1.06 μB per formula unit, and the moments within atomic spheres, without their signs, to 0.08. Before it's relaxed, this state lies 8.3 meV per atom below the one without spin. DFT often gives a metal weak moments that the real one lacks, so this one's may not be real.", "The energy above the hull has no value, since the competing phases weren't searched for spins that no one atom holds, which could lower them too."]}, "run_times": {"this_property": ["r²SCAN single point with band energies, 2 runs (12 atoms, 144 k-points, spin-polarised): 4.2 min (bands at 38 k-points) and 5.0 min (bands at 84 k-points) on 4 vCPUs (Intel Xeon).", "r²SCAN single point with band energies, 5 runs (12 atoms, 144 k-points, spin-polarised): from 1.8 min to 7.6 min (both of those: bands at 320 k-points) on 16 vCPUs (Intel Xeon), summing to 17 min.", "BoltzTraP2, band interpolation and Boltzmann transport, 4 runs (12 atoms, 26 bands): from 4 s (38 irreducible k-points) to 10 s (462 irreducible k-points) on 4 vCPUs, summing to 24 s.", "Together these used 5.3 vCPU-hours."]}}